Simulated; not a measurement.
{"formula": "Cs2AgCl7", "space_group": "I4/mmm", "property": "band gap", "method": {"name": "HSE06, without phonons or spin–orbit coupling, but for the values that name the coupling", "program": "dft", "known_error": "In our one test on a compound with trivalent Cu, Ag or Au, the mixed-valent AgO, HSE06's gap was a few tenths of an eV narrower than the measured one, though it often overstates other metals' gaps between d levels."}, "notes": ["HSE06's band edges were sought on its k-mesh, at points where the ground state's bands lie at or near their edges, and where its own levels pointed to a narrower gap. So a place that symmetry doesn't fix is usually taken from those bands, and is only rough.", "Coordinates of k are in the reciprocal axes of the conventional cell.", "The remaining notes are on the crystal's structure and ground state.", "DFT overbinds the Cl₃⁻ ion. In our test of the free ion, Cl⁻ and Cl₂ bind by 1.07 eV in CCSD(T), but by 1.50 in r²SCAN and 1.29 in HSE06. So a crystal that holds it can seem more stable than it is, by about that difference for each ion. In our tests on three salts of Br₃⁻ and I₃⁻, which are measured from the solid halogens, r²SCAN and HSE06 differed by under 0.1 eV, against 0.6 to 0.7 for those of F₃⁻."], "caution": "The crystal's structure or ground state is in some doubt; see the notes after the results.", "structure": {"cell": {"a": 7.58, "c": 10.374}, "sites": [["Cs", "4d", 0, 0.5, 0.25], ["Ag", "2a", 0, 0, 0], ["Cl", "2b", 0, 0, 0.5], ["Cl", "4e", 0, 0, 0.2797], ["Cl", "8h", 0.217, 0.217, 0]], "relaxed_in": "r²SCAN+rVV10", "starting_structure": "a calculated one from the Alexandria database"}, "values": {"band_gap_eV": 1.65, "gap_type": "indirect", "valence_top_at": "near k = (0.67, 0, 0)", "conduction_bottom_at": "zone-boundary point k = (0.5, 0.5, 0)", "least_direct_gap_eV": 1.76, "least_direct_gap_at": "near k = (0.5, 0.5, 0.32)", "band_gap_with_spin_orbit_eV": 1.65}, "ground_state": {"method": "r²SCAN+rVV10", "program": "dft", "energy_above_hull_meV_per_atom": 12, "band_gap_eV": 1.03, "magnetic_order": "none"}, "notes_on_the_results": {"notes": ["Spin–orbit coupling doesn't change the gap in r²SCAN on this structure, and so is taken not to change HSE06's.", "In hindsight, the test on AgO probably shows no error of HSE06's.", "The remaining notes are on the crystal's structure and ground state.", "The crystal's relaxation moved far from the starting structure.", "The crystal's relaxation began in space group C2/m with 10 atoms in the primitive cell, and ended within 0.03 Å of the higher symmetry of space group I4/mmm."]}, "run_times": {"this_property": ["HSE06 single point with band energies (10 atoms, 60 k-points, bands at 8 k-points): 33 s on 16 vCPUs (Intel Xeon).", "r²SCAN single point, 2 runs (10 atoms): 7 s (3×3×3 k-mesh) and 18 s (5×5×5 k-mesh) on 4 vCPUs (Intel Xeon).", "r²SCAN single point with band energies (10 atoms, 3×3×3 k-mesh, bands at 79 k-points): 7 s on 16 vCPUs (Intel Xeon).", "r²SCAN single point with band energies (10 atoms, 3×3×3 k-mesh, bands at 41 k-points): 15 s on 4 vCPUs (Intel Xeon).", "r²SCAN+SOC single point with band energies (10 atoms, 3×3×3 k-mesh, with a search for the band edges over many further k-points): 11 s on 16 vCPUs (Intel Xeon).", "Together these used 16 vCPU-minutes.", "Of these, the runs added for a study of the band edges with spin–orbit coupling (methods run: r²SCAN, r²SCAN+SOC) used 7.5 vCPU-minutes.", "A calculation may also rest on runs that weren't added for it."]}}